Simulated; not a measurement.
{"formula": "Cs3ThPu2Te6", "space_group": "C2/m", "property": "a calculation that gave no result", "of": {"calculation": "the analysis of the Fermi level", "settings": {"has_empty_d": true}}, "method": {"name": "the analysis of the Fermi level, for the crystal as relaxed in r²SCAN+rVV10", "program": "dft"}, "notes": ["The remaining notes are on the crystal's structure and ground state.", "A partly filled 5f shell has several states in r²SCAN, and a calculation can end in one that is up to 0.1 eV per atom above the lowest, with another gap and another ranking of the magnetic orders. In our tests, r²SCAN's volumes for metals with moments on plutonium ran from 6% too small to 10% too large.", "The ground state's moments on plutonium are the spins alone, without the orbital moments that spin–orbit coupling brings. The real moments on plutonium, and their order, may be quite different, and in many such metals they vanish.", "r²SCAN+rVV10 can give a metal moments that are too large, or that the real one lacks, and can choose the wrong order."], "caution": "The crystal's structure or ground state is in some doubt; see the notes after the results.", "structure": {"cell": {"a": 8.026, "b": 13.944, "c": 9.265, "beta": 106.87}, "sites": [["Cs", "2a", 0, 0, 0], ["Cs", "4g", 0, 0.3306, 0], ["Th", "2d", 0, 0.5, 0.5], ["Pu", "4h", 0, 0.1668, 0.5], ["Te", "4i", 0.2381, 0, 0.6972], ["Te", "8j", 0.2289, 0.3366, 0.6959]], "relaxed_in": "r²SCAN+rVV10", "starting_structure": "a calculated one from the Alexandria database"}, "ground_state": {"method": "r²SCAN+rVV10", "program": "dft", "energy_above_hull_meV_per_atom": 0, "magnetic_order": "antiferromagnetic"}, "notes_on_the_results": {"notes": ["The DFT code has no result, since this run didn't finish.", "The remaining notes are on the crystal's structure and ground state.", "In its magnetic order, a distortion strains the crystal by up to 0.3% and shifts atoms by up to 0.01 Å, which is averaged out in the structure that is given.", "The ground state's Fermi level lies less than 0.1 eV above a gap of about 0.4 eV, with 2 electrons between them for every 24 atoms. Spin–orbit coupling, which is left out, splits the 5f bands of plutonium, and DFT can miss strong correlation in them, so the real states at the Fermi level may be quite different."]}, "run_times": {"this_calculation": ["r²SCAN+rVV10 single point with density of states, with its SCF unconverged (24 atoms, 60 k-points, 378-point k-mesh for the density of states, spin-polarised): 21 min on 16 vCPUs (Intel Xeon).", "r²SCAN+rVV10 single point with density of states, unfinished (24 atoms, 60 k-points, 378-point k-mesh for the density of states, spin-polarised): 5.0 h on 32 vCPUs (Intel Xeon).", "Together these used 166 vCPU-hours."]}}